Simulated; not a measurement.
{"formula": "Li2NiO3", "space_group": "C2/m", "property": "phonon spectrum", "method": {"name": "harmonic phonons by finite displacements in r²SCAN+U", "program": "The DFT code for the forces and phonopy 4.13 for the interpolation, with our own scripts for the force constants and sums", "known_error": "In our tests of r²SCAN on insulators without moments, the highest optical frequency at Γ, without any longitudinal shift, was typically 1.3% from the measured one (91 crystals) and the entropy at 298 K 1.2% (62), with nine in ten within about 6 and 4%, but one soft polar mode was 30% too low."}, "notes": ["The force constants are from frozen waves at 6 distinct wavevectors, on a superlattice that is at least 9 Å across.", "The LO–TO splitting is from Born charges and ε∞ found by perturbation theory with r²SCAN+U.", "The optical frequencies at Γ are without the shift of the longitudinal modes.", "On a superlattice under 10 Å across the displacements may be off by 5% or more, since it has few of the long waves on which they rest.", "The sums over the modes are given whether or not the crystal survives to each temperature, and leave out anharmonicity and thermal expansion.", "An instability between the calculated wavevectors could be missed, as could a weak one to a uniform strain.", "The Debye temperature is that of a Debye spectrum with the same mean frequency, and can lie far from the usual one, which rests on the sound waves.", "The dispersion's lines are in the reciprocal axes of the conventional cell, and run from Γ up to the wave that doubles the primitive cell. A point with * is interpolated, which is least sure for the lowest branches, and can make a real mode imaginary. At ζ = 0 the longitudinal modes have their shift for that direction. On a superlattice under 10 Å across, a low mode with * can be off by half or more, as one was in our test of HfVGe.", "Wavevectors q are in the reciprocal axes of the conventional cell. After ≡ comes the shortest equivalent one.", "The remaining notes are on the crystal's structure and ground state.", "In a compound of low-spin Fe, Co or Ni without moments, the gap in r²SCAN+U can be too wide as well as too narrow."], "structure": {"cell": {"a": 4.838, "b": 8.369, "c": 4.943, "beta": 109.28}, "sites": [["Li", "2a", 0, 0, 0], ["Li", "2d", 0, 0.5, 0.5], ["Li", "4g", 0, 0.3374, 0], ["Ni", "4h", 0, 0.1669, 0.5], ["O", "4i", 0.2185, 0, 0.725], ["O", "8j", 0.2469, 0.1787, 0.2781]], "relaxed_in": "r²SCAN+U (U = 2.4 eV on Ni)", "starting_structure": "a calculated one from the Materials Project"}, "values": {"has_imaginary_modes": false, "highest_frequency_cm-1": 697, "optical_frequencies_at_gamma_cm-1": [218, 267, 282, 288, 316, 344, 357, 361, 371, 390, 401, 404, 420, 422, 439, 442, 445, 478, 486, 488, 517, 525, 527, 531, 545, 549, 568, 571, 587, 589, 591, 624, 651], "highest_longitudinal_frequency_at_gamma_cm-1": 697, "frequencies_at_zone_boundary_cm-1": {"q = (0, 0, 1/2)": [97, 103, 187, 207, 236, 301, 311, 315, 347, 359, 372, 376, 398, 405, 407, 409, 417, 426, 435, 463, 478, 482, 498, 518, 518, 538, 544, 547, 556, 567, 580, 584, 587, 589, 663, 697], "q = (1, 0, 0) ≡ (0, 1, 0)": [158, 170, 199, 238, 251, 277, 282, 287, 290, 302, 331, 359, 368, 381, 409, 410, 415, 436, 452, 471, 480, 488, 490, 524, 525, 529, 532, 546, 552, 580, 592, 593, 601, 632, 652, 666], "q = (1/2, 1/2, 0)": [165, 174, 207, 248, 261, 274, 284, 285, 301, 327, 342, 361, 375, 380, 387, 408, 414, 458, 463, 464, 481, 484, 491, 517, 518, 537, 543, 546, 558, 562, 592, 597, 601, 606, 647, 658], "q = (1, 0, 1/2) ≡ (0, 1, 1/2)": [176, 205, 215, 252, 254, 265, 286, 287, 294, 331, 333, 339, 355, 387, 399, 420, 425, 437, 453, 464, 485, 486, 487, 515, 521, 525, 547, 558, 558, 559, 584, 606, 613, 619, 628, 632], "q = (1/2, 1/2, 1/2)": [177, 186, 202, 241, 267, 274, 279, 290, 294, 313, 320, 321, 349, 368, 400, 418, 435, 445, 447, 474, 481, 481, 496, 510, 527, 529, 537, 546, 548, 566, 593, 606, 616, 629, 642, 646]}, "dispersion_cm-1": {"(ζ, 0, 0)": {"ζ = 0": [0, 0, 0, 261, 267, 288, 289, 316, 349, 357, 361, 371, 390, 401, 404, 420, 423, 439, 442, 445, 478, 486, 508, 525, 527, 527, 531, 545, 549, 568, 587, 589, 591, 624, 646, 680], "ζ = 1/2*": [161, 174, 227, 237, 258, 267, 275, 286, 296, 310, 345, 372, 376, 384, 407, 411, 433, 444, 448, 456, 479, 486, 491, 503, 525, 536, 551, 551, 558, 569, 582, 588, 603, 622, 624, 674], "ζ = 1": [158, 170, 199, 238, 251, 277, 282, 287, 290, 302, 331, 359, 368, 381, 409, 410, 415, 436, 452, 471, 480, 488, 490, 524, 525, 529, 532, 546, 552, 580, 592, 593, 601, 632, 652, 666]}, "(0, ζ, 0)": {"ζ = 0": [0, 0, 0, 218, 282, 288, 314, 316, 344, 357, 361, 371, 389, 401, 404, 420, 422, 442, 443, 445, 478, 488, 503, 517, 525, 527, 531, 546, 549, 571, 587, 588, 589, 624, 651, 680], "ζ = 1/2*": [85, 101, 163, 221, 264, 286, 304, 313, 319, 329, 338, 359, 377, 381, 400, 416, 428, 445, 446, 463, 478, 482, 496, 522, 523, 530, 537, 547, 549, 570, 584, 610, 614, 623, 630, 676], "ζ = 1": [158, 170, 199, 238, 251, 277, 282, 287, 290, 302, 331, 359, 368, 381, 409, 410, 415, 436, 452, 471, 480, 488, 490, 524, 525, 529, 532, 546, 552, 580, 592, 593, 601, 632, 652, 666]}, "(0, 0, ζ)": {"ζ = 0": [0, 0, 0, 218, 267, 288, 316, 336, 345, 357, 361, 371, 392, 401, 404, 420, 422, 439, 445, 469, 478, 486, 504, 525, 527, 531, 545, 547, 567, 568, 587, 589, 591, 595, 624, 697], "ζ = 1/4*": [65, 68, 126, 214, 252, 290, 326, 331, 341, 341, 355, 387, 399, 405, 406, 417, 429, 434, 438, 461, 468, 493, 498, 521, 522, 534, 547, 549, 566, 570, 573, 574, 588, 598, 650, 697], "ζ = 1/2": [97, 103, 187, 207, 236, 301, 311, 315, 347, 359, 372, 376, 398, 405, 407, 409, 417, 426, 435, 463, 478, 482, 498, 518, 518, 538, 544, 547, 556, 567, 580, 584, 587, 589, 663, 697]}}, "density_of_states": {"bin_width_cm-1": 40, "percent_of_modes": [0, 0, 1, 2, 3, 4, 6, 8, 8, 7, 8, 10, 9, 14, 9, 7, 4, 0]}, "mean_frequency_cm-1": 430, "mean_frequency_by_element_cm-1": {"Li": 389, "Ni": 371, "O": 477}, "debye_temperature_of_the_mean_frequency_K": 825, "widest_gap_cm-1": 0, "zero_point_energy_meV_per_atom": 79.9, "vibrational_free_energy_meV_per_atom": {"50 K": 80, "100 K": 80, "200 K": 75, "298 K": 65, "600 K": 2, "1000 K": -138}, "vibrational_entropy_J_per_K_mol_atoms": {"50 K": 0.2, "100 K": 1.5, "200 K": 6.8, "298 K": 12.8, "600 K": 27.1, "1000 K": 39.1}, "isochoric_heat_capacity_J_per_K_mol_atoms": {"50 K": 0.6, "100 K": 3.8, "200 K": 12.3, "298 K": 17.5, "600 K": 22.7, "1000 K": 24.1}, "isochoric_specific_heat_at_298_K_J_per_g_K": 0.869, "mean_on_site_force_constant_N_per_m": {"Li": 66, "Ni": 580, "O": 231}, "rms_displacement_along_one_axis_at_298_K_Å": {"Li": 0.105, "Ni": 0.051, "O": 0.067}, "rms_displacement_along_one_axis_at_0_K_Å": {"Li": 0.083, "Ni": 0.032, "O": 0.051}, "rms_displacement_by_axis_at_298_K_Å": {"Li": {"a": 0.108, "b": 0.103, "c": 0.105}, "Ni": {"a": 0.049, "b": 0.049, "c": 0.053}, "O": {"a": 0.066, "b": 0.066, "c": 0.067}}}, "ground_state": {"method": "r²SCAN+U", "program": "dft", "energy_above_hull_meV_per_atom": 0, "magnetic_order": "none"}, "notes_on_the_results": {"notes": ["The zone's boundary is listed only where a wave doubles the cell. The softest mode there has 55% of its kinetic energy on Ni and 41% on O, and moves the atoms mostly along b.", "The spectrum has no gap wider than 6 cm⁻¹."]}, "run_times": {"this_property": ["r²SCAN+U single point, 27 runs (12 atoms, 256 k-points): 18 to 32 s each on 4 vCPUs (AMD EPYC), summing to 11 min.", "r²SCAN+U single point, 72 runs (24 atoms, 128 k-points): 12 to 30 s each on 16 vCPUs, summing to 19 min.", "r²SCAN+U DFPT permittivity and Born charges with their ground state (12 atoms, 180 k-points, 6×6×6 k-mesh for the field's response in a reduced basis, 800-point k-mesh for the sum of the electric susceptibility): 1.7 min on 16 vCPUs (AMD EPYC).", "phonopy, phonon spectrum and thermal properties from given force constants (12 atoms): 8 s on 4 vCPUs (AMD EPYC).", "phonopy, phonon density of states from given force constants (12 atoms): 4 s on 4 vCPUs (AMD EPYC).", "phonopy, phonon dispersion from given force constants (12 atoms): 2 s on 4 vCPUs (AMD EPYC).", "Together these used 6.4 vCPU-hours."]}}